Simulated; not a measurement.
{"step": "Ir(EtCp)(cod)* + O* → Ir(cyclo[C(CHCH3)CHCHCHCH])(cod)* + OH*", "covered_by": "O*, 8 in the cell, or 5.0 a nm²", "abbreviations": {"EtCp": "ethylcyclopentadienyl, C7H9", "cod": "1,5-cyclooctadiene, C8H12"}, "face": "Ir(111)", "about": "Part of a network of reactions for the thermal atomic layer deposition of Ir on itself. The slab was cut from the crystal at rev-vdW-DF2's lattice (a = 3.859 Å), and is 11.1 Å thick, with its lowest 67% of atoms held. In rev-vdW-DF2's tests of this slab with Cl, CO and an adatom, a finer k-mesh than the energies' moved an energy of adsorption by up to 0.02 eV (1.0%), a wider cell (where the site was the same) by 0.05 eV (2.3%), and more held layers by 0.06 eV (2.9%), where the percentages are of those energies' mean size.", "method": "Plane-wave PAW DFT in our DFT code. rev-vdW-DF2 made the structures and vibrations, from starts that learned potentials proposed, and r²SCAN+rVV10, optB88-vdW and RPBE are single points on those structures. optB88-vdW is close kin to rev-vdW-DF2, so their agreement shows little. RPBE has no dispersion, so it binds large fragments too weakly, to the slab and to each other. A star marks what is adsorbed. Energies are electronic, with no zero-point energy unless they say so. PET-MAD ran with D3 dispersion. The slab is Ir150, with its lowest 100 atoms held, in a cell of 1.61 nm² by 32.5 Å, with a dipole correction. Its k-mesh is 2×2 shifted for structures and 3×3 shifted for energies, which are extrapolated from a Gaussian smearing of 0.2 eV. Each energy had a search for lower electronic states. rev-vdW-DF2's also tested for a magnet, and the other methods have spin only where it found one. In a bond or a structure the slab's atoms are marked (s) and the layer's (l), and z is from the slab's highest atom under the layer alone. Atoms count as bonded within 1.22 times the sum of their covalent radii plus 0.1 Å, and hollows of different stacking aren't told apart. Wavenumbers are with the slab held still, so by the reduced mass the stretch of a bond to one of its atoms is too low, by up to about half where that atom is much the lighter. The layer is held still too, so the stretch of a heavy atom's bond to one of its light atoms can be several times too low. The layer's copies are spectators, and whatever the equation names is added to them. Every structure has that same count, which stay whole on the slab but are arranged anew, and its energy is taken against the layer alone, as its own search arranged it, which needn't be the lowest way. What is added can squeeze the spectators into the rest of a small cell, which can cost more than on a wide face at this coverage. Only a metal atom that is added, bare or in a complex, may bond to spectators, and not if one of its ligands is their like. Any other bond to one counts as another species, and so as another step. Whether such a layer would form, or last at a process's temperature, isn't tested here. Each reactant and product is at its lowest found, in a cell of its own with the whole layer. But Ir(EtCp)(cod)* was sought by landing the free molecule, so a lower form may lie behind a barrier. A path may pass through such a form, and the values still count from the given one.", "the_layer_alone_in_rev-vdW-DF2": {"copies_by_their_bonds": {"O to 3 Ir": 8}}, "search": "The learned potential PET-MAD began 18 scans and 40 guesses with the bonds half made, tried tops in 64 further arrangements of the spectators, and refined the lowest. DFT tried 3 of its lowest paths, and a lower one may exist. Moves between sites, of the spectators too, are taken to be faster than the step.", "known_errors": ["Against 15 barriers of small molecules on Ru, Rh, Ir and NiAl, derived from measurements (three are those of functionals that match molecular beams, one of them RPBE), the mean absolute error was 0.41 eV (46% of the mean size) in rev-vdW-DF2, 0.50 (55%) in r²SCAN+rVV10, 0.35 (39%) in optB88-vdW and 0.16 (18%) in RPBE. On average rev-vdW-DF2 put the 7 from the gas 0.56 eV (77%) too low, the 5 splittings on the surface 0.29 eV (31%) too low and the 3 recombinations 0.28 eV (22%) too high. In rev-vdW-DF2, 29 differences between them of over 0.2 eV (0.87 on average) were 58% off, and 86% had the right sign. So rev-vdW-DF2 missed our pass mark (0.2 eV and 25%, with differences under 50% off and 85% right in sign). RPBE met it. Trends between faces are barely tested. No measured case had a halogen, a precursor or a large ligand, or was on Mo or a silicide.", "In all 26 whole reactions that were checked against tabulated enthalpies (of metal halides, carbonyls and RuO₄), all four methods put the way from the gaseous precursor to the film too far uphill, by a mean 1.6 to 1.9 eV a molecule (47% to 57% of the mean size). Their spread doesn't show this error, and how it's shared among the steps is unknown.", "That check is of clean faces. Among spectators only two values were checked, water's binding among O on Ru and CO's barrier to burning among O on Rh (with 0.44 of a layer, against the measured 0.5), and the mean absolute error was 0.18 eV (20% of the mean size) in rev-vdW-DF2, 0.33 (37%) in r²SCAN+rVV10, 0.18 (21%) in optB88-vdW and 0.27 (30%) in RPBE. These are too few for a pass.", "A lower arrangement may exist. A fragment that is no step's reactant has seldom had such a start.", "Of 161 random states and tops on covered faces, a search twice as long from another seed found one lower by over 0.1 eV for 29 (18%), by 1.12 eV at most, and only a higher one for 25. It found one for 1 of the 2 that had none.", "In 14 random cases with no spin in the narrower cells, VASP's r²SCAN+rVV10 gave the saddles' heights over their two ends within 0.008 eV of this program's on average (1.0% of their mean size), and 0.04 eV at worst."], "outcome": "The top is a saddle that was converged on DFT's forces, with a negative curvature along its mode. DFT relaxations from its two sides gave the structures before and after it. Those could stop at 0.05 eV/Å, so either may be a shelf and no true minimum.", "top_above_the_reactants_eV": {"covered": {"rev-vdW-DF2": 1.11, "r²SCAN+rVV10": 1.21, "optB88-vdW": 1.05, "RPBE": 1.34, "range": "0.29 eV, 25% of their mean size (0.16 eV without RPBE)"}, "clean": {"r²SCAN+rVV10": 1.37, "optB88-vdW": 1.3, "RPBE": 1.35}}, "rise_of_the_top_from_the_clean_face_eV": {"r²SCAN+rVV10": -0.07, "optB88-vdW": -0.14, "RPBE": 0.21, "signs": "differ, but only by RPBE's"}, "rates": {"about": "By transition-state theory, at kT/h over the highest in free energy of the top and the two sides, with no tunnelling, diffusion or count of equivalent paths. Where two fragments meet, a constant is per site, and is to be multiplied by both coverages. The adsorbate's atoms vibrate harmonically on a rigid slab, with imaginary modes and those under 50 cm⁻¹ raised to that, which understates the entropy of what is loosely bound. They leave out the layer's own vibrations and the entropy of its arrangements. The products apart have no energy here, so no rise to them is counted.", "°C": [200, 300, 400], "forward": {"rev-vdW-DF2_zero_point_change_to_the_top_eV": -0.22, "rev-vdW-DF2_prefactor_over_the_top_at_300_°C_per_s": "7.6e+12", "log10_rate_constant_per_s": {"rev-vdW-DF2": [3.4, 5.1, 6.3], "r²SCAN+rVV10": [2.2, 4.2, 5.5], "optB88-vdW": [4.0, 5.6, 6.8], "RPBE": [0.9, 3.1, 4.6], "range": [3.1, 2.5, 2.2], "range_without_RPBE": [1.8, 1.4, 1.3]}}}, "in_rev-vdW-DF2": {"apart": {"Ir(EtCp)(cod)*": "C to 1 Ir", "O*": "O to 3 Ir"}, "along_the_path": {"before": {"eV_against_the_top_on_the_structures_mesh": -0.92, "parting_C6–H7_Å": 1.1, "forming_H7–O38_Å": 2.59, "bonded": "O to 3 Ir"}, "top": {"eV_against_the_top_on_the_structures_mesh": 0.0, "parting_C6–H7_Å": 1.4, "forming_H7–O38_Å": 1.18, "bonded": "O to 2 Ir"}, "after": {"eV_against_the_top_on_the_structures_mesh": -0.47, "parting_C6–H7_Å": 3.07, "forming_H7–O38_Å": 0.98, "bonded": "O to 2 Ir"}}, "at_the_top": {"bonds_to_the_slab_Å": {"O38–Ir(s)": [2.11, 2.11]}, "own_bonds_Å": {"C2–C6": 1.5, "C6–H7": 1.4, "Ir1–C9": 2.36, "C6–C9": 1.43, "Ir1–C10": 2.25, "C9–C10": 1.46, "Ir1–C12": 2.27, "C10–C12": 1.43, "Ir1–C14": 2.25, "C12–C14": 1.43, "Ir1–C16": 2.23, "C9–C16": 1.45, "C14–C16": 1.43, "Ir1–C18": 2.14, "Ir1–C20": 2.16, "C18–C20": 1.42, "C20–C22": 1.51, "C22–C25": 1.54, "Ir1–C28": 2.14, "C25–C28": 1.53, "Ir1–C30": 2.13, "C28–C30": 1.44, "C30–C32": 1.51, "C18–C35": 1.52, "C32–C35": 1.53, "H7–O38": 1.18}, "bader_charge_e": 0.01, "bader_charges_e": {"Ir1": 0.55, "C2": 0.03, "C6": -0.1, "C9": -0.04, "C10": -0.11, "C12": -0.07, "C14": -0.08, "C16": -0.12, "C18": -0.13, "C20": -0.08, "C22": 0.05, "C25": 0.05, "C28": -0.08, "C30": -0.09, "C32": 0.05, "C35": 0.04, "O38": -0.85}, "work_function_eV": {"the_layer_alone": 6.11, "with_it": 4.26}, "wavenumbers_cm-1": "1094i 24 29 37 48 62 67 78 109 130 131 158 167 186 204 213 255 268 285 295 310 326 339 388 395 438 451 476 478 523 537 560 589 613 658 682 690 759 800 803 805 809 824 829 849 851 870 871 881 891 897 942 960 980 982 989 993 1014 1036 1041 1051 1056 1067 1067 1121 1143 1155 1162 1165 1179 1183 1198 1208 1234 1269 1278 1294 1305 1313 1321 1330 1343 1359 1373 1390 1400 1406 1420 1425 1432 1433 1435 1458 1487 2588 2809 2849 2907 2908 2915 2957 2961 2967 2976 2981 2992 2999 3010 3022 3037 3090 3133 3142 3152", "to_the_nearest_spectators_Å": ["H21–O(l) 2.25", "H33–O(l) 2.66", "H5–O(l) 2.94"]}}, "notes": ["Some of the clean face's values are from a cell of another width."], "run_times": ["a search for a fragment's layers with the learned potential PET-MAD (179 atoms): 2,130 s on 16 vCPUs (AMD EPYC).", "anneals by molecular dynamics, and relaxations with a learned potential, and not DFT (158 atoms): 141 s on one shared H100.", "relaxations with a learned potential, and not DFT (158 atoms): 1 s on one shared H100.", "rev-vdW-DF2 relaxation of a slab in our DFT code, 4 runs (158 atoms): 162 to 243 s each on 16 vCPUs (AMD EPYC).", "a run of our DFT code that needed more memory, 3 runs (158 to 196 atoms): 204 to 1,027 s each on 16 vCPUs (AMD EPYC, Intel Xeon).", "rev-vdW-DF2 single point on a slab in our DFT code, with a search for lower electronic states, 3 runs (158 to 196 atoms): 683 to 3,072 s each on 32 vCPUs (AMD EPYC, Intel Xeon).", "a search for a fragment's poses with the learned potential PET-MAD (187 atoms): 888 s on 16 vCPUs (AMD EPYC).", "a search for a step's saddles with the learned potential PET-MAD, 2 runs (188 to 196 atoms): 1,690 to 3,754 s each on 16 vCPUs (AMD EPYC).", "a search for a fragment's poses among spectators with the learned potential PET-MAD (195 atoms): 844 s on 16 vCPUs (AMD EPYC).", "rev-vdW-DF2 search for a saddle and its ends in our DFT code, with the learned potential PET-MAD choosing the steps (196 atoms): 18,979 s on 16 vCPUs (Intel Xeon).", "r²SCAN+rVV10 single point on a slab in our DFT code, with a search for lower electronic states, 2 runs (158 to 196 atoms): 733 to 1,184 s each on 16 vCPUs (AMD EPYC).", "optB88-vdW single point on a slab in our DFT code, with a search for lower electronic states, 2 runs (158 to 196 atoms): 217 to 465 s each on 16 vCPUs (AMD EPYC).", "RPBE single point on a slab in our DFT code, with a search for lower electronic states, 2 runs (158 to 196 atoms): 166 to 275 s each on 16 vCPUs (AMD EPYC).", "rev-vdW-DF2 single point on a slab in our DFT code, with a search for lower electronic states (158 atoms): 92 s on 16 vCPUs (AMD EPYC).", "rev-vdW-DF2 force constants of an adsorbate by finite differences in our DFT code, 7 runs (196 atoms): 1,973 to 8,276 s each on 16 vCPUs (AMD EPYC, Intel Xeon)."]}